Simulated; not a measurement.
{"formula": "Sc2AsSe", "space_group": "P6_3/mmc", "property": "relaxed structure and formation energy", "method": {"name": "r²SCAN", "program": "dft", "known_error": "On compounds other than oxides and halides in our tests, it missed measured formation enthalpies by 0.06 eV per atom and volumes by 1.6% on average. Its competing phases and elements may have used any of our builds. Put on one zero, their energies agreed within 0.13 meV per atom in nine of ten, but about one magnetic run in fifty ended in another state."}, "notes": ["A learned potential took the relaxation's first steps, and DFT finished it. No distortion of lower symmetry was looked for, except any that an order of spins or orbitals brings, so the crystal may be unstable against one.", "The hull is built from a list of measured and predicted phases of these elements, in the same method. Most of those were relaxed by a learned potential and then loosely by DFT, which in a few left the potential's cell as it was.", "In our tests the cohesive energies of 22 transition metals missed by 0.4 eV per atom on average, and a compound carries its elements' errors in proportion.", "The states at the Fermi level are averaged over about 0.1 eV.", "The formation energy is relative to hcp Sc (ferromagnetic in r²SCAN, unlike the real metal; the moments lower that metal by about 40 meV per Sc atom), black As (not its usual form) and trigonal Se.", "Our list of phases has no other structure of this formula, so none was compared."], "values": {"formation_energy_eV_per_atom": -1.768, "energy_above_hull_meV_per_atom": 0, "cohesive_energy_eV_per_atom": 5.13, "band_gap_eV": 0.0, "states_at_fermi_level_per_eV_per_atom": 0.53, "unenhanced_sommerfeld_coefficient_mJ_per_K2_per_mol_of_atoms": 1.26, "density_g_per_cm3": 4.91, "volume_Å3_per_atom": 20.62, "magnetic_order": "none", "dimensions_of_bonding": 3, "is_polar": false, "nearest_neighbours_Å": {"Sc–As": 2.67, "Sc–Se": 2.82}, "neighbours": {"Sc": "3 As at 2.67 Å, 3 Se at 2.82 Å and 1 Sc at 3.47 Å [ScAs₃Se₃ octahedron]", "As": "6 Sc at 2.67 Å", "Se": "6 Sc at 2.82 Å"}, "lowest_mixture_of_other_formulas": [{"formula": "Sc3AsSe2", "space_group": "C2/m", "share_of_atoms": 0.5, "formation_energy_eV_per_atom": -1.786, "structure_is_by_analogy": true}, {"formula": "Sc3As2Se", "space_group": "Immm", "share_of_atoms": 0.5, "formation_energy_eV_per_atom": -1.724, "structure_is_from": "OQMD"}], "energy_above_that_mixture_meV_per_atom": -12}, "structure": {"cell": {"a": 3.843, "c": 12.899}, "sites": [["Sc", "4f", "1/3", "2/3", 0.6156], ["As", "2a", 0, 0, 0], ["Se", "2c", "1/3", "2/3", 0.25]], "relaxed_in": "r²SCAN", "before_relaxation": {"source": "a calculated one from the Alexandria database", "space_group": "P6_3/mmc", "cell": {"a": 3.854, "c": 12.936}, "sites": [["Sc", "4f", "1/3", "2/3", 0.6158], ["As", "2a", 0, 0, 0], ["Se", "2c", "1/3", "2/3", 0.25]]}}, "notes_on_the_results": {"notes": ["Through its 3 As and 3 Se, Sc shares a face with 1 Sc, edges with 9 Sc, and corners with 9 Sc (Sc–Se/As–Sc 134 to 180°).", "The relaxed crystal is itself among the listed phases, one from Alexandria.", "No lower state came from starting with parallel spins. The first, coarse run had moments, which died in the relaxation."]}, "run_times": {"relaxation_and_ground_state": ["The learned potential PET-MAD, first guess at the structure, which DFT may not use (8 atoms): 12 s on 4 vCPUs (AMD EPYC).", "r²SCAN single point, 5 runs (8 atoms): from 5 s (243 k-points, spin-polarised, light settings) to 10 s (243 k-points, light settings) on 4 vCPUs, summing to 38 s.", "r²SCAN relaxation, 3 runs (8 atoms): from 14 s to 16 s (both of those: 300 k-points, spin-polarised, 4 steps) on 4 vCPUs, summing to 44 s.", "r²SCAN single point with band energies (8 atoms, 300 k-points, bands at 123 k-points): 12 s on 4 vCPUs (Intel Xeon 6975P-C).", "Together these used 7.1 vCPU-minutes."]}}